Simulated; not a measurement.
{"formula": "SrTeO3", "space_group": "Pnma", "property": "Bader charges", "method": {"name": "r²SCAN, with Bader's analysis of the density", "program": "our DFT code", "known_error": "In our tests on over 100 crystals, our DFT code's and VASP's mean charges of an element differed by 0.01 e in the median, and by about 0.3 e at most, in perchlorates, where our DFT code's match a calculation with all the electrons."}, "notes": ["A Bader charge is not an oxidation state: in a salt it's usually smaller, and in an alloy it also counts how the atoms share the space.", "Our own script averages the atoms' charges, and gives any maximum of the density on a bond between two like atoms of a non-metal or metalloid to those atoms.", "The values leave out spin–orbit coupling.", "The remaining notes are on the crystal's structure and ground state.", "The gap in r²SCAN is typically 20 to 30% too narrow, by our tests."], "caution": "The crystal's structure or ground state is in some doubt; see the notes after the results.", "values": {"mean_charges_e": {"Sr": 1.66, "Te": 2.26, "O": -1.31}, "mean_basin_volumes_Å3": {"Sr": 17.3, "Te": 19.1, "O": 16.7}}, "structure": {"cell": {"a": 6.694, "b": 8.667, "c": 5.964}, "sites": [["Sr", "4a", 0, 0, 0], ["Te", "4c", 0.006, 0.25, 0.4866], ["O", "4c", 0.0823, 0.25, 0.7888], ["O", "8d", 0.1636, 0.089, 0.3694]], "relaxed_in": "r²SCAN", "starting_structure": "a calculated one from the Open Quantum Materials Database"}, "ground_state": {"method": "r²SCAN", "program": "our DFT code", "energy_above_hull_meV_per_atom": 24, "magnetic_order": "none"}, "notes_on_the_results": {"notes": ["The remaining notes are on the crystal's structure and ground state.", "The crystal lies 24 meV per atom above another structure of this formula, one from the Materials Project in space group P2_1/c."]}, "run_times": {"this_property": ["Our DFT code, r²SCAN single point with Bader charges (20 atoms, 120 k-points): 37 s on 4 vCPUs (Intel Xeon)."]}}